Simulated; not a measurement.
{"formula": "Li2AgBi3Se6", "space_group": "C2/m", "property": "band gap", "method": {"name": "HSE06, without phonons or spin–orbit coupling, but for the values that name the coupling", "program": "dft", "known_error": "In our tests on 56 compounds of Tl, Pb or Bi, HSE06 without spin–orbit coupling missed the measured gap by 0.5 eV on average, and was usually too wide."}, "notes": ["HSE06's band edges were sought on its k-mesh, at points where the ground state's bands lie at or near their edges, and where its own levels pointed to a narrower gap. So a place that symmetry doesn't fix is usually taken from those bands, and is only rough.", "The change that spin–orbit coupling makes to the gap is from HSE06 made self-consistent with it.", "The gap with the coupling is the one to compare with measurement.", "In our tests on 16 gaps under 4 eV, HSE06 with the coupling was 0.2 eV narrower than measured on average, and it can be 1 eV narrower in an ionic crystal.", "Coordinates of k are in the reciprocal axes of the conventional cell."], "structure": {"cell": {"a": 17.895, "b": 4.133, "c": 8.149, "beta": 102.08}, "sites": [["Li", "4i", 0.3341, 0, 0.6678], ["Ag", "2a", 0, 0, 0], ["Bi", "2c", 0, 0, 0.5], ["Bi", "4i", 0.3326, 0, 0.1662], ["Se", "4i", 0.1673, 0, 0.0952], ["Se", "4i", 0.169, 0, 0.5792], ["Se", "4i", 0.4951, 0, 0.7562]], "relaxed_in": "r²SCAN", "starting_structure": "a calculated one from the Alexandria database"}, "values": {"band_gap_eV": 1.06, "gap_type": "indirect", "valence_top_at": "near k = (0.83, 0.2, −0.5)", "conduction_bottom_at": "zone-boundary point k = (1, 0, −0.5)", "least_direct_gap_eV": 1.46, "least_direct_gap_at": "zone-boundary point k = (1, 0, −0.5)", "band_gap_with_spin_orbit_eV": 0.54, "least_direct_gap_with_spin_orbit_eV": 0.88}, "ground_state": {"method": "r²SCAN", "program": "dft", "energy_above_hull_meV_per_atom": 0, "band_gap_eV": 0.81, "band_gap_with_spin_orbit_eV": 0.36, "magnetic_order": "none"}, "run_times": {"this_property": ["HSE06 single point with band energies, 2 runs (12 atoms): 9 s (15 k-points, bands at 3 k-points) and 43 s (64 k-points, bands at 6 k-points) on 16 vCPUs.", "HSE06+SOC single point with band energies (12 atoms, 15 k-points, bands at 3 k-points): 48 s on 32 vCPUs (AMD EPYC).", "Together these used 39 vCPU-minutes."]}}